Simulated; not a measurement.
{"formula": "InMo6S8", "space_group": "R-3", "property": "relaxed structure and formation energy", "method": {"name": "r²SCAN", "program": "dft", "known_error": "On compounds other than oxides and halides in our tests, it missed measured formation enthalpies by 0.06 eV per atom and volumes by 1.6% on average. Its competing phases and elements may have used any of our builds. Put on one zero, their energies agreed within 0.13 meV per atom in nine of ten, but about one magnetic run in fifty ended in another state."}, "notes": ["A learned potential took the relaxation's first steps, and DFT finished it. No distortion of lower symmetry was looked for, except any that an order of spins or orbitals brings, so the crystal may be unstable against one.", "The hull is built from a list of measured and predicted phases of these elements, in the same method. Most of those were relaxed by a learned potential and then loosely by DFT, which in a few left the potential's cell as it was.", "In our tests the cohesive energies of 22 transition metals missed by 0.4 eV per atom on average, and a compound carries its elements' errors in proportion.", "The states at the Fermi level are averaged over about 0.1 eV.", "A label such as S1 counts that element's sites, in the structure's order.", "The formation energy is relative to tetragonal In, bcc Mo and orthorhombic S₈.", "Our list of phases has no other structure of this formula, so none was compared."], "structure": {"cell": {"a": 9.405, "c": 10.905}, "sites": [["In", "3a", 0, 0, 0], ["Mo", "18f", 0.0159, 0.1726, 0.399], ["S", "6c", 0, 0, 0.2317], ["S", "18f", 0.0117, 0.3848, 0.2558]], "relaxed_in": "r²SCAN", "before_relaxation": {"source": "a calculated one from the Materials Project", "space_group": "R-3", "cell": {"a": 9.314, "c": 11.41}, "sites": [["In", "3a", 0, 0, 0], ["Mo", "18f", 0.0151, 0.1754, 0.3995], ["S", "6c", 0, 0, 0.24], ["S", "18f", 0.0119, 0.3796, 0.2519]]}}, "values": {"formation_energy_eV_per_atom": -0.774, "energy_above_hull_meV_per_atom": 13, "cohesive_energy_eV_per_atom": 4.76, "band_gap_eV": 0.0, "states_at_fermi_level_per_eV_per_atom": 0.48, "unenhanced_sommerfeld_coefficient_mJ_per_K2_per_mol_of_atoms": 1.14, "density_g_per_cm3": 5.65, "volume_Å3_per_atom": 18.56, "magnetic_order": "none", "dimensions_of_bonding": 3, "is_polar": false, "nearest_neighbours_Å": {"Mo–S": 2.4, "In–S": 2.53}, "neighbours": {"In": "8 S (2 at 2.53 and 6 at 3.15 Å, the nearest two 180° apart)", "Mo": "5 S at 2.40 to 2.55 Å and 5 Mo (2 at 2.69, 2 at 2.70 and 1 at 3.26 Å)", "S1": "3 Mo at 2.40 Å and 1 In at 2.53 Å", "S2": "4 Mo at 2.43 to 2.55 Å and 1 In at 3.15 Å"}, "lowest_mixture_of_other_formulas": [{"formula": "MoS2", "space_group": "P6_3/mmc", "share_of_atoms": 0.8, "formation_energy_eV_per_atom": -0.977, "structure_is_from": "the Materials Project"}, {"formula": "Mo", "share_of_atoms": 0.117}, {"formula": "MoIn4", "space_group": "Im-3m", "share_of_atoms": 0.083, "formation_energy_eV_per_atom": -0.06, "structure_is_from": "Alexandria"}], "energy_above_that_mixture_meV_per_atom": 13}, "notes_on_the_results": {"notes": ["Through its 8 S, In shares edges with 6 Mo, and corners with 18 Mo. Through its 5 S, Mo shares edges with 1 In and 5 Mo, and corners with 3 In and 4 Mo (Mo–S–Mo 128 to 132°).", "The relaxed crystal is itself among the listed phases, one from the Materials Project, and the Materials Project or the COD lists a sample in its space group.", "No lower state came from starting with parallel spins."]}, "run_times": {"relaxation_and_ground_state": ["r²SCAN single point, 2 runs (15 atoms): 11 s (128 k-points, light settings) and 15 s (32 k-points, spin-polarised) on 4 vCPUs (Intel Xeon).", "r²SCAN single point, 3 runs (15 atoms): from 5 s (128 k-points, spin-polarised, light settings) to 10 s (324 k-points) on 16 vCPUs (AMD EPYC), summing to 23 s.", "r²SCAN relaxation (15 atoms, 128 k-points, 8 steps): 10 s on 16 vCPUs (AMD EPYC).", "r²SCAN single point with band energies (15 atoms, 196 k-points, bands at 148 k-points): 15 s on 16 vCPUs (AMD EPYC).", "Together these used 15 vCPU-minutes."]}}